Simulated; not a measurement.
{"formula": "Bi4GeSe7", "space_group": "P-3m1", "property": "point defect", "of": {"defect": "Se vacancy", "site": ["Se", "2d", "1/3", "2/3", 0.654]}, "method": {"name": "DD-RSH-CAM supercell at one k-point, with the atoms held where r²SCAN+rVV10 left them after a search in PBEsol, and corrected for its size", "program": "VASP 6.6.1, with our DFT code for the band gap and the permittivities, and pydefect 0.10.1 for the correction", "known_error": "Seven anion vacancies' levels were 0.2 eV from measured ones on average."}, "notes": ["The remaining notes are on the crystal's structure and ground state.", "The ground state's two gaps alone don't show whether spin–orbit coupling has inverted the bands.", "Without spin–orbit coupling, the gap in r²SCAN+rVV10 of a compound of Pb, Bi or Po can be far wider than the real one, as it is in PbTe and Bi₂Te₃.", "With spin–orbit coupling a gap in r²SCAN+rVV10 is usually too narrow, unless the bands are inverted, so it needn't be nearer the real one than the gap without."], "caution": "Some of these results are doubtful; see the notes after them.", "values": {"host_band_gap_eV": 0.73, "stable_charges": null, "transition_levels": [{"charges": "+2/0", "above_valence_band_eV": null, "below_conduction_band_eV": null}]}, "structure": {"cell": {"a": 4.114, "c": 22.826}, "sites": [["Bi", "2d", "1/3", "2/3", 0.1542], ["Bi", "2d", "1/3", "2/3", 0.4147], ["Ge", "1a", 0, 0, 0], ["Se", "1b", 0, 0, 0.5], ["Se", "2c", 0, 0, 0.2228], ["Se", "2d", "1/3", "2/3", 0.654], ["Se", "2d", "1/3", "2/3", 0.9321]], "relaxed_in": "r²SCAN+rVV10", "starting_structure": "a calculated one from the Alexandria database"}, "ground_state": {"method": "r²SCAN+rVV10", "program": "our DFT code", "energy_above_hull_meV_per_atom": 16, "magnetic_order": "none"}, "notes_on_the_results": {"notes": ["By its imaginary polar vibration the perfect crystal would distort at 0 K, and these numbers are for the undistorted form.", "Charges from +2 to −2 were calculated, in a supercell of 84 atoms whose images lie 10.9 Å apart. There, at one mean-value k-point, away from Γ, VASP relaxed 14 defect structures with PBEsol, and then, with r²SCAN+rVV10, the best at each charge that the defect held. A relaxation stops, often at its first step in the second functional, once it is predicted to gain under 4 meV more in the first or 8 meV in the second, and that gain is counted. One that runs out of steps may have up to 50 meV left. The size correction (after Kumagai and Oba) uses a static permittivity taken as 17 to over 200 by axis. In our DFT code's perturbation theory with r²SCAN a polar vibration is imaginary, at 26i cm⁻¹, so the crystal has no static permittivity of its own, and that vibration is taken as real and very soft. Of three sites it is on the one that is lowest at a charge of +2, by 0.02 and 0.41 eV in PBEsol. Its other charges were started only there, and on another site its levels may differ. Of the four sites that Se has, only three were calculated.", "VASP then ran DD-RSH-CAM on three of the defect's structures and on the perfect cell, with the atoms held. Those are the states that were stable in r²SCAN or might become so, and the hybrid hasn't tested any other charge. The valence-band top is the perfect cell's highest level, moved by r²SCAN's step from its k-point to the true top, and the gap of 0.7 eV is DD-RSH-CAM's by our DFT code. These values leave out spin–orbit coupling, which narrows the ground state's gap by 0.54 eV. DD-RSH-CAM's share of exact exchange falls from 100% at short range to 6% at long range, which is the inverse of the crystal's electronic permittivity, and is half way between at 0.4 Å.", "As the Fermi level rises through the gap, the defect's charge seems to go from +2 to 0. (+2/0) isn't settled: at a charge of +1, not every starting structure settled in the search for a distortion that traps its electron. Whatever that state's energy, the charges +2 and 0 cross 0.62 eV above the valence-band top and 0.11 eV below the conduction-band bottom. The charge of 0 may not be stable at all, since the state at a charge of +1 may lie lower. No negative state was found to be stable in the gap.", "Counting from the valence-band top, the study from r²SCAN+rVV10's energies, in HSE06's gap of 0.9 eV, has (+2/0) at 0.41 eV. That puts (+2/0) 0.45 eV below HSE06's conduction-band bottom. Not all of that study's levels are settled.", "At a charge of +2, its 3 nearest Bi (at first 2.85 Å away) move about 0.15 Å outwards. At a charge of 0, its 3 nearest Bi (at first 2.85 Å away) move about 0.15 Å inwards.", "Not every starting structure settled in the search for a distortion that traps an electron at a charge of +2, so a lower state at a charge of +1 may have been missed.", "These further numbers aren't settled. By DD-RSH-CAM's own states, at +2, +1 and 0, (+2/+1) lies 0.02 eV inside the conduction band."]}, "run_times": {"this_property": ["Our DFT code, r²SCAN DFPT permittivity and Born charges with their ground state (12 atoms, 144 k-points, further k-points of its own for the field's response): 86 s on 16 vCPUs (AMD EPYC).", "Our DFT code, RPA@r²SCAN dielectric matrix at one q-point with its ground state (12 atoms, 4 k-points, 1,395 empty bands, 150 eV screening cutoff): 37 s on 16 vCPUs (AMD EPYC).", "Our DFT code, DD-RSH-CAM single point (12 atoms, 98 k-points): 2.5 min on 16 vCPUs (Intel Xeon).", "Our DFT code, DD-RSH-CAM's screened stand-in single point with band energies (12 atoms, 98 k-points, bands at 6 k-points): 5.5 min on 16 vCPUs (AMD EPYC).", "Our DFT code, r²SCAN single point, 2 runs (12 atoms): 12 s (144 k-points) and 13 s (36 k-points) on 4 vCPUs (Intel Xeon).", "Our DFT code, r²SCAN single point with band energies (12 atoms, 144 k-points, bands at 71 k-points): 10 s on 16 vCPUs (AMD EPYC).", "Our DFT code, r²SCAN single point with band energies, 2 runs (12 atoms): 10 s (144 k-points, bands at 8 k-points) and 17 s (98 k-points, bands at 4 k-points) on 4 vCPUs (AMD EPYC).", "Our DFT code, HSE06 single point with band energies (12 atoms, 98 k-points, bands at 6 k-points): 4.0 min on 16 vCPUs (AMD EPYC).", "Our DFT code, r²SCAN DFPT Γ-point phonons, permittivity and Born charges with their ground state (12 atoms, 144 k-points, further k-points of its own for the field's response): 3.1 min on 16 vCPUs (AMD EPYC).", "Our DFT code, r²SCAN DFPT Γ-point phonons with their ground state (12 atoms, 450 k-points): 2.8 min on 16 vCPUs (AMD EPYC).", "pydefect, finite-size charge corrections, 21 runs: 3 to 13 s each on 4 vCPUs, summing to 1.9 min.", "Its runs, timed or not, include those on the perfect crystal, and the semilocal search for the defect's structures."]}}